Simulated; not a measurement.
{"material": "amorphous Si₄O₅N₂", "defect": "Ta in place of Si", "method": "These results are calculated by density functional theory, in the hybrid HSE06 unless a key names another functional. The film is modelled by 6 periodic cells, with no surface, which were chosen from 32 for a low energy, a wide gap and few dangling bonds. First learned NEP potentials quenched them from the melt at about 4 K/ps and a chosen density, with springs against gas molecules, and the learned PET-MAD-S 1.6 annealed those. r²SCAN then aged each by keeping whichever of over 100 local disturbances lowered it, and r²SCAN+rVV10 relaxed it to zero stress. Plain r²SCAN then relaxed its atoms once more. Each site is a random Si atom of a cell. The film only relaxes about the defect, and isn't melted or annealed with it, so an impurity that was there during growth may be bonded otherwise. Our plane-wave PAW DFT code relaxed each charge at fixed volume and spin, first in r²SCAN (500 eV) from distorted starts and from the neighbouring charges' structures, and then in HSE06 (450 eV) from the best of those, at the k-point (¼, ¼, ¼), with Γ too for the band edges. Spin–orbit coupling and zero-point motion are left out. Charged cells have Kumagai and Oba's correction, and vertical levels that of Gake et al., both in our own code, with the film's dielectric constants from perturbation theory in r²SCAN, at Γ in one to three of its cells.", "known_error": "In our tests, mostly on vacancies, H and main-group guests in oxides and nitrides, a site's thermodynamic level in HSE06 moved by 0.05 eV in VASP at the same structures (root mean square), by 0.2 in a cell four times as large, and by 0.2 with 60% more starts, which moved a mean of six sites by 0.1. Most hardly moved, and a few by 1 eV or more. Those starts moved HSE06's vertical levels by 0.4 eV, and formation energies in both HSE06 and r²SCAN by 0.2, apart from two sites in Si₃N₄. Where we compared them, HSE06's gaps of such cells lay from about 1.5 eV under measured ones (SiO₂ and AlN) to about 1 over (Nb₂O₅), so whether a level near an edge is in a real film's gap isn't settled.", "check_against_measurements": "We found no measured level of an identified defect in an amorphous nitride. In HSE06, eleven vertical levels in amorphous oxides were 0.9 eV from measured absorption, photoemission and detrapping energies (root mean square), which misses our bar of 0.6, though an absorption also has the attraction that these leave out. The error in a change was 1.2 eV, against 2.1 for predicting none. HSE06's thermodynamic levels in two silicate glasses failed against redox potentials in melts: under 80% of pairs were in order, and changes were worse than predicting none. A melt compensates each charge and these cells don't, and the errors follow the defect's charge, by about 1 eV for each unit.", "warnings": ["Some of these results are doubtful; see the notes after them."], "definitions": "A level is the Fermi level at which two relaxed charges are equal in energy, whatever barrier lies between them. A vertical level keeps the atoms of its first charge, and has no attraction between electron and hole. Each method's edges are its own highest filled and lowest empty levels of the same cell with nothing added. They can be tail states, and they and the film's own traps can lie on the miscoordinated atoms that a fast quench leaves. U is the level at which a charge gains an electron less that at which it loses one. It is given only at sites where every carrier is on or beside the defect, and the spin on the Ta changes in both steps with no bond between anions made or broken, so its mean needn't be the difference of the mean levels. A carrier counts as spread if under about half of it lies in a sphere of 15 atoms' volume. So small a cell can't hold a shallow, hydrogen-like state. A state with no unpaired electron is spin-restricted. Each method has its own state of each charge, which is the lowest that it found, except that one with a spread carrier has to be 0.7 eV lower to count, and one with a carrier trapped elsewhere 0.5 eV. Charges that weren't tried can be lower, as the film itself can trap further carriers. A bond is any contact within 0.45 Å of the covalent radii's sum that no third atom bridges at over 80°. Formation energies have the Fermi level at the method's own valence edge, and exchange atoms with bcc Ta and Si. They leave out what the glass itself gained, where undoing the defect shows a gain. If the Ta held all the change, its formal valence would be the charge plus 4. An atom's spin or share is that in its Voronoi cell.", "charges_tried": ["+1", "0", "−1"], "site": "5 of 6", "place_angstrom": [10.54, 2.49, 10.7], "bonds_of_the_Si_that_was_there_in_r2scan": "O at 1.61, O at 1.65, O at 1.65, N at 1.74 Å", "the_host_cells_atoms_by_number_of_bonds_in_r2scan": {"N": {"2": 1, "3": 19}, "O": {"2": 49, "3": 1}, "Si": {"4": 40}}, "structure_before_relaxing_made_from_the_r2scan_host": {"lattice_angstrom": [[11.436, -0.091, 0.064], [-0.092, 11.406, 0.148], [0.065, 0.148, 11.152]], "positions_angstrom": {"N1": [10.45, 8.49, 7.92], "N2": [9.74, 11.21, 1.17], "N3": [2.96, 6.52, 1.05], "N4": [5.6, 7.33, 1.32], "N5": [2.16, 5.39, 9.82], "N6": [3.51, 3.82, 0.92], "N7": [4.33, 5.38, 3.16], "N8": [11.22, 1.05, 9.98], "N9": [2.45, 9.31, 1.1], "N10": [0.33, 5.61, 5.06], "N11": [7.03, 7.51, 9.93], "N12": [4.31, 1.19, 1.29], "N13": [8.2, 6.93, 7.5], "N14": [7.2, 0.73, 1.1], "N15": [5.28, 9.98, 1.99], "N16": [6.26, 11.31, 6.02], "N17": [2.19, 2.65, 9.19], "N18": [9.1, 6.66, 4.91], "N19": [1.09, 6.95, 7.54], "N20": [9.8, 6.37, 9.81], "O21": [4.19, 5.6, 5.84], "O22": [6.23, 3.07, 0.58], "O23": [2.22, 8.06, 9.94], "O24": [4.86, 5.73, 10.52], "O25": [0.94, 4.33, 7.57], "O26": [7.29, 8.11, 3.23], "O27": [6.69, 2.39, 7.07], "O28": [11.41, 8.08, 5.4], "O29": [8.11, 5.45, 2.86], "O30": [5.93, 6.0, 7.82], "O31": [3.61, 6.83, 8.09], "O32": [10.62, 11.05, 7.28], "O33": [7.74, 1.95, 4.75], "O34": [1.38, 9.65, 6.94], "O35": [5.77, 0.77, 3.4], "O36": [5.89, 3.79, 4.95], "O37": [8.21, 4.31, 6.11], "O38": [3.22, 10.98, 3.24], "O39": [0.96, 0.05, 1.4], "O40": [11.27, 3.72, 9.96], "O41": [10.38, 4.05, 3.48], "O42": [2.35, 0.18, 10.29], "O43": [8.47, 3.08, 1.95], "O44": [10.83, 7.11, 2.96], "O45": [11.01, 2.24, 1.1], "O46": [3.73, 8.16, 3.11], "O47": [1.71, 4.38, 3.02], "O48": [0.44, 7.33, 0.61], "O49": [10.23, 5.76, 7.17], "O50": [0.22, 10.03, 10.8], "O51": [4.71, 2.51, 9.94], "O52": [1.6, 0.58, 7.84], "O53": [6.08, 8.7, 7.55], "O54": [3.87, 2.71, 3.37], "O55": [4.31, 1.54, 7.54], "O56": [10.2, 5.16, 1.26], "O57": [7.99, 11.05, 3.52], "O58": [0.58, 2.87, 4.9], "O59": [8.27, 10.01, 7.29], "O60": [7.67, 9.54, 1.24], "O61": [1.11, 0.33, 5.26], "O62": [4.05, 4.14, 7.96], "O63": [9.16, 7.47, 0.86], "O64": [9.38, 10.39, 9.61], "O65": [6.46, 6.28, 4.73], "O66": [7.49, 5.68, 11.44], "O67": [6.15, 11.28, 8.44], "O68": [10.83, 0.9, 3.4], "O69": [8.9, 2.52, 10.7], "O70": [1.83, 1.58, 3.05], "Si71": [0.71, 1.43, 4.19], "Si72": [5.82, 1.01, 7.18], "Si73": [3.29, 4.06, 2.65], "Si74": [7.16, 3.13, 5.7], "Si75": [1.98, 7.77, 0.42], "Si76": [6.14, 6.56, 11.08], "Si77": [6.46, 8.71, 1.93], "Si78": [10.53, 6.76, 1.38], "Si79": [0.43, 4.24, 4.03], "Si80": [8.2, 10.95, 1.85], "Si81": [5.21, 5.24, 4.64], "Si82": [10.77, 6.86, 4.54], "Si83": [9.67, 10.0, 8.05], "Si84": [0.43, 5.59, 6.76], "Si85": [7.76, 6.69, 3.84], "Si86": [3.83, 2.69, 8.61], "Si87": [10.4, 10.98, 10.72], "Si88": [9.7, 7.01, 8.34], "Si89": [2.21, 6.85, 8.86], "Si90": [0.77, 11.15, 6.87], "Si91": [4.67, 2.62, 0.38], "Si92": [5.69, 0.29, 1.81], "Si93": [3.62, 9.64, 2.38], "Si94": [8.71, 5.83, 6.33], "Si95": [0.4, 8.38, 6.9], "Si96": [3.38, 1.22, 2.77], "Si97": [1.27, 4.06, 9.17], "Si98": [7.68, 2.35, 0.74], "Si99": [6.68, 10.19, 7.3], "Si100": [4.44, 5.62, 7.44], "Si101": [7.05, 0.5, 4.37], "Si102": [8.53, 6.79, 10.74], "Si103": [6.75, 7.35, 8.24], "Si104": [4.18, 6.84, 2.22], "Si105": [1.48, 10.52, 0.4], "Si106": [1.43, 1.13, 9.33], "Si107": [9.27, 4.42, 2.36], "Si108": [3.35, 5.38, 11.11], "Si109": [11.04, 0.76, 1.8], "Ta110": [10.54, 2.49, 10.7]}}, "gap_in_hse06_ev": 5.08, "gap_in_r2scan_ev": 4.14, "levels": [{"charges": "+1/0", "above_valence_edge_in_hse06_ev": 2.78, "below_conduction_edge_in_hse06_ev": 2.31, "above_valence_edge_in_r2scan_ev": 2.2}, {"charges": "0/−1", "above_valence_edge_in_hse06_ev": 3.94, "below_conduction_edge_in_hse06_ev": 1.14, "above_valence_edge_in_r2scan_ev": 3.17}], "vertical_levels": [{"from_charge": "+1", "to_charge": "0", "above_valence_edge_in_hse06_ev": 3.8, "below_conduction_edge_in_hse06_ev": 1.28}, {"from_charge": "0", "to_charge": "+1", "above_valence_edge_in_hse06_ev": 1.72, "below_conduction_edge_in_hse06_ev": 3.37}, {"from_charge": "0", "to_charge": "−1", "above_valence_edge_in_hse06_ev": 5.63, "below_conduction_edge_in_hse06_ev": -0.55, "notes_on_hse06": ["Here it lies within the conduction band."]}, {"from_charge": "−1", "to_charge": "0", "above_valence_edge_in_hse06_ev": 0.16, "below_conduction_edge_in_hse06_ev": 4.93}], "u_by_charge_in_hse06_ev": {"0": 1.17}, "states_in_hse06": [{"charge": "+1", "unpaired_electrons": 0, "lowest_of_the_charges_tried_at_fermi_levels": "below 2.78 eV", "formation_energy_in_r2scan_ev": -0.27, "correction_included_in_hse06_ev": 0.51, "bonds_of_the_added_Ta": "O at 1.83, O at 1.89, O at 1.91, N at 1.94, O at 2.61, N at 2.83 Å", "unpaired_electrons_tried_in_either_method": [0], "starts": {"HSE06": 1, "r²SCAN": 7}, "largest_force_ev_per_angstrom": 0.016, "relaxed_positions_of_atoms_that_moved_over_0.15_angstrom": {"N2": [9.67, 11.4, 1.2], "O22": [6.09, 3.13, 0.73], "O39": [0.83, -0.24, 1.71], "O42": [2.27, 0.39, 10.67], "O43": [8.64, 3.06, 1.68], "O45": [11.23, 2.16, 1.4], "O52": [1.71, 0.28, 8.16], "O61": [1.25, 0.52, 5.54], "O68": [10.82, 0.79, 3.65], "O69": [8.53, 2.49, 10.52], "Si71": [0.72, 1.44, 4.36], "Si90": [0.86, 11.13, 7.03], "Si98": [7.49, 2.35, 0.71], "Si105": [1.43, 10.5, 0.58], "Si106": [1.47, 1.14, 9.48], "Si109": [11.04, 0.66, 2.05], "Ta110": [10.39, 2.61, 10.93]}}, {"charge": "0", "unpaired_electrons": 1, "carriers": "on or beside the defect", "lowest_of_the_charges_tried_at_fermi_levels": "above 2.78 eV and below 3.94 eV", "formation_energy_in_r2scan_ev": 1.94, "bonds_of_the_added_Ta": "O at 1.92, O at 1.92, O at 1.95, N at 2.01, O at 2.71, N at 2.82 Å", "atoms_with_most_spin": [{"atom": "Ta110", "spin": 0.71}], "unpaired_electrons_tried_in_either_method": [1], "starts": {"HSE06": 1, "r²SCAN": 8}, "largest_force_ev_per_angstrom": 0.037, "relaxed_positions_of_atoms_that_moved_over_0.15_angstrom": {"O22": [6.05, 3.15, 0.82], "O25": [1.09, 4.34, 7.45], "O32": [10.76, 11.07, 7.37], "O39": [0.89, -0.18, 1.63], "O40": [11.32, 3.76, 9.76], "O42": [2.37, 0.3, 10.57], "O43": [8.57, 3.09, 1.74], "O45": [11.2, 2.16, 1.38], "O52": [1.8, 0.32, 8.07], "O61": [1.27, 0.49, 5.48], "O68": [10.83, 0.74, 3.6], "O69": [8.41, 2.57, 10.51], "Si90": [0.91, 11.12, 6.99], "Si98": [7.46, 2.39, 0.72], "Si109": [11.05, 0.66, 1.99], "Ta110": [10.32, 2.56, 10.88]}}, {"charge": "−1", "unpaired_electrons": 0, "carriers": "on or beside the defect", "lowest_of_the_charges_tried_at_fermi_levels": "above 3.94 eV", "formation_energy_in_r2scan_ev": 5.1, "correction_included_in_hse06_ev": 0.18, "bonds_of_the_added_Ta": "O at 1.74, O at 1.96, N at 2.02, O at 2.17, Si at 2.69 Å", "other_minima": [{"uncorrected_energy_over_this_in_hse06_ev": 0.55, "unpaired_electrons": 2}], "unpaired_electrons_tried_in_either_method": [0, 2], "starts": {"HSE06": 2, "r²SCAN": 15}, "largest_force_ev_per_angstrom": 0.02, "relaxed_positions_of_atoms_that_moved_over_0.15_angstrom": {"N2": [9.71, 11.33, 1.06], "N8": [11.26, 0.96, 9.79], "O22": [6.08, 3.15, 0.83], "O25": [1.12, 4.36, 7.54], "O39": [0.98, 0.26, 1.19], "O40": [10.05, 3.02, 8.26], "O42": [2.34, 0.05, 10.08], "O45": [10.97, 2.43, 0.85], "O52": [1.63, 0.67, 7.62], "O61": [0.88, 0.23, 5.12], "O68": [10.8, 1.05, 3.17], "O69": [8.48, 2.73, 10.61], "Si98": [7.54, 2.44, 0.79], "Si106": [1.47, 1.1, 9.17], "Si109": [11.02, 1.01, 1.55], "Ta110": [10.33, 2.74, 9.96]}}], "notes_on_the_results": {"warnings": ["HSE06 often shares a hole between two O in silica, as at five of our six sites of Al there, where spin resonance finds it on one."]}}